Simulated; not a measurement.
{"formula": "Sc8Ge3Se4S", "space_group": "R-3m", "property": "optical response and colour of a metal", "method": {"name": "r²SCAN", "program": "dft", "known_error": "In our tests on 21 metals, its reflectance near 633 nm missed the measured one by 4 percentage points in the median, but by 19 to 28 in copper, TiN and AuAl₂, and in an earlier test by 38 in VN."}, "notes": ["The spectrum is that of independent particles, without local fields or spin–orbit coupling. The free electrons' damping isn't calculated, but taken as 0.1 eV. The transitions between bands are smeared by 0.1 eV, and their lifetimes, which would smooth peaks and dips, are left out.", "A reflectance is a flat surface's at normal incidence, and the colour is that of its mirror reflection in daylight. They and ε are means over polarisations. The film is free-standing and has that mean ε, and the sunlight is AM1.5G. The sphere is far smaller than the wavelength, and a value for a range is a mean over photon energy.", "The lowest plasmon is taken as the first energy at which ε₁ rises through zero with an ε₂ under 2, or under 5 if that zero is sharp. The strongest peak of energy loss can lie far higher. Over 8 eV ε₁ often grazes zero, so the plasmon can be many eV wide, and another zero could have counted. Its energy hasn't been tested against measurement."], "structure": {"cell": {"a": 7.706, "c": 19.062}, "sites": [["Sc", "6c", 0, 0, 0.2459], ["Sc", "18h", 0.1653, 0.8347, 0.0888], ["Ge", "9d", 0.5, 0, 0.5], ["Se", "3a", 0, 0, 0], ["Se", "9e", 0.5, 0, 0], ["S", "3b", 0, 0, 0.5]], "relaxed_in": "r²SCAN", "starting_structure": "a calculated one from the Alexandria database"}, "values": {"unscreened_plasma_energy_of_free_electrons_eV": 3.52, "least_unscreened_plasma_energy_over_polarisations_eV": 3.4, "polarisation_of_plasmon_and_onset": "none, as they are those of the mean ε", "lowest_plasmon_eV": 17.73, "interband_onset_eV": null, "reflectance_percent": {"450 nm": 36, "550 nm": 39, "633 nm": 41, "650 nm": 41}, "permittivity_at_633_nm": {"ε1": 5.8, "ε2": 13}, "interband_ε2": {"0.5 eV": 5.3, "0.75 eV": 5.1, "1 eV": 7.7, "1.25 eV": 9.8, "1.5 eV": 11, "2 eV": 13, "3 eV": 8.9, "5 eV": 7.3}, "colour_CIELAB": {"L*": 69, "a*": 2, "b*": 4, "C*": 5}, "sunlight_absorbed_by_an_opaque_piece_percent": 59, "daylight_through_a_10_nm_film_percent": 37, "width_of_hyperbolic_range_eV": 0.0, "absorption_of_a_small_sphere_in_water_um2_per_um3": {"400 to 700 nm": 17, "700 to 1350 nm": 7.1}, "mean_interband_ε2_from_800_to_2500_nm": 7.6}, "ground_state": {"method": "r²SCAN", "program": "dft", "energy_above_hull_meV_per_atom": 0, "magnetic_order": "none"}, "notes_on_the_results": {"notes": ["The free electrons' plasma energy is 3.52 eV (3.6 across c and 3.4 along c). The mean ε₁ first rises through zero at 0.86 eV, but with an ε₂ of 8.5 that is too damped to count as a plasmon. The lowest zero that is sharp, or has little loss, is the plasmon at 17.73 eV.", "Up to 8 eV, the mean ε₂ of the transitions between bands has a local peak of 12 at 2.0 eV. It is already over 1 at 0.3 eV, the lowest energy that is looked at, so no onset is given. A clear window, in which it stays under 1 just above the plasmon, is looked for only where the plasmon lies under 5 eV.", "Between 0.5 and 5 eV, a small sphere of it in water absorbs with its most prominent peak at 0.78 eV, where its cross-section for each volume is 11 μm² per μm³ and ε is −3.1 + 4.9i for the polarisation that absorbs most. By 5 eV that cross-section has risen further, to 43. The sphere's plasmon needs ε₁ near −3.5 and a small ε₂.", "From 5.94 eV to 6.36 eV, ε₁ is negative for one polarisation and positive for another, and that is the widest of several such stretches. But to count as hyperbolic it has to be larger in size than ε₂ in both, and no such range is 0.05 eV wide. Within that stretch it comes nearest at 6.17 eV, where ε is −0.77 + 7.1i across c and 0.75 + 7.3i along c."]}, "run_times": {"this_property": ["r²SCAN single point with independent-particle optics (16 atoms, 6×6×6 k-mesh, 236 bands, k·p interpolation between the k-points): 2.9 min on 4 vCPUs (AMD EPYC)."]}}